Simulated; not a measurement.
{"formula": "LiScSi2O6", "space_group": "C2/c", "property": "electronic permittivity and Born charges", "method": {"name": "HSE06 perturbation theory, with the ions held, on the structure from r²SCAN", "program": "dft", "known_error": "In our tests of HSE06 on 19 crystals without moments, the electronic permittivity was typically 2% from the measured one, and at worst 35% too low."}, "notes": ["The indices and the reflectance, at normal incidence, hold well below the gap and above the vibrations, and the polarisability is by Clausius and Mossotti's relation. A single permittivity is a mean over directions, and the single index and the reflectance follow from the mean electronic permittivity. The principal indices are listed lowest first, and the birefringence is their spread.", "Tensors have x along a and y in the plane of a and b, and a Born tensor is that of the atom at its site's listed position, with a row for each direction of the field. An element's sites are numbered in the structure's order.", "The structure's stability wasn't tested in HSE06.", "The remaining notes are on the crystal's structure and ground state.", "The gap in r²SCAN is typically 20 to 30% too narrow, by our tests."], "structure": {"cell": {"a": 9.783, "b": 8.986, "c": 5.359, "beta": 110.36}, "sites": [["Li", "4e", 0, 0.2545, 0.25], ["Sc", "4e", 0, 0.6065, 0.25], ["Si", "8f", 0.2002, 0.0866, 0.7225], ["O", "8f", 0.1212, 0.4159, 0.1583], ["O", "8f", 0.1279, 0.2483, 0.6499], ["O", "8f", 0.1455, 0.0102, 0.948]], "relaxed_in": "r²SCAN", "starting_structure": "a measured one from the Crystallography Open Database"}, "values": {"electronic_permittivity": 2.87, "refractive_index": 1.69, "principal_refractive_indices": [1.687, 1.694, 1.698], "birefringence": 0.011, "reflectance_below_the_gap": 0.066, "electronic_polarisability_Å3_per_formula_unit": 10.1, "electronic_permittivity_tensor": [[2.87, 0, -0.02], [0, 2.87, 0], [-0.02, 0, 2.86]], "born_charges_e": [{"site": "Li", "mean": 1.1, "tensor": [[1.01, 0, 0], [0, 1.09, 0], [0.02, 0, 1.2]]}, {"site": "Sc", "mean": 3.64, "tensor": [[3.69, 0, -0.17], [0, 3.67, 0], [-0.19, 0, 3.56]]}, {"site": "Si", "mean": 3.43, "tensor": [[3.41, -0.54, 0.01], [-0.24, 3.37, -0.22], [0.04, -0.04, 3.52]]}, {"site": "O1", "mean": -2.01, "tensor": [[-2.27, 0.31, -0.36], [0.25, -1.61, -0.2], [-0.3, -0.17, -2.15]]}, {"site": "O2", "mean": -1.96, "tensor": [[-1.96, 0.95, 0.1], [0.89, -2.48, 0.02], [0.05, 0.05, -1.44]]}, {"site": "O3", "mean": -1.84, "tensor": [[-1.53, -0.29, 0.34], [-0.26, -1.66, 0.72], [0.3, 0.75, -2.32]]}]}, "measured": ["Measured: refractive index 1.716 (spodumene type, at 589 nm, greatest principal value).", "Measured: refractive index 1.702 (at 589 nm, least principal value, optical measurement).", "Measured: refractive index 1.702 (spodumene type, at 589 nm, least principal value)."], "ground_state": {"method": "r²SCAN", "program": "dft", "energy_above_hull_meV_per_atom": 0, "magnetic_order": "none"}, "run_times": {"this_property": ["HSE06 single point (20 atoms, 12 k-points): 6 s on 16 vCPUs (AMD EPYC).", "HSE06 DFPT permittivity and Born charges with their ground state (20 atoms, 12 k-points, further k-points of its own for the field's response): 42 s on 16 vCPUs (AMD EPYC).", "Together these used 13 vCPU-minutes."]}}